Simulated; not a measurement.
{"material": "amorphous SiO₂/largely crystalline HfO₂ with an oxide layer of Pm, at 10.9×10¹⁴ cations/cm²", "family": "thinner and thicker dipole layers between amorphous silica and largely crystalline hafnia", "design": {"dopant": "Pm", "codopant": null, "share": 50, "cations": 12}, "added_cations_1e14_per_cm2": {"Pm": 10.88}, "method": "Learned potentials made this structure. NEP89 quenched the two films, and PET-MAD relaxed them, and then, with every mass set to 25 u, melted the middle of the stack at 5000 K, held it at 3200 K for 4.5 ps, cooled it to 1400 K in 9 ps and then to 100 K, and relaxed it. r²SCAN in our DFT code at 500 eV (PAW, Γ point, dipole correction) then relaxed it for up to 12 steps, towards 0.12 eV/Å. Atoms tagged 0 stayed where the potentials put them, and those tagged 2 moved as one body. The undoped stacks' and crystalline oxides' values were calculated beforehand in our DFT code, with the same PAW files. A threshold shift is the vacuum step of a blank, which is the same stack with a layer of HfO₂, less this stack's. The learned potential is poor for open 4f shells, so it melted La in place of Pm, and only the DFT relaxation tells the two apart. There Pm is trivalent, with its 4f electrons held in the core, so their levels are left out of the gap. The blank's layer has as many cations as this one. What HSE06 adds to the blank is taken from a blank with eight. No cell was tested for whether bonds still join the silica to the hafnia.", "check_against_measurements": "At this dose the method failed its check. With La, Al and Y, mean shifts from the blank were 0.37 V off, where predicting no shift gives 0.29, though the three came out in the measured order. From the stack with no layer, which wasn't the check's zero, they were 0.20 V off. The measured values were interpolated or scaled from other doses, and the other elements and quantities are unchecked at this one. No measured shift was compared for Pm.", "limits": "There is no silicon channel, gate metal or fixed charge, and the layer was put at the interface by hand. The potentials have no explicit long-range electrostatics. PET-MAD's energies favour large dipoles more than r²SCAN's do, so it probably exaggerates differences between layers. The slab's free faces can set its gap. The melt's height is fixed by an assumed volume for each oxide, which the added thickness mostly repeats.", "note": "This is one small glass. Its step scatters from glass to glass by 0.6 to 1.2 V, depending on the layer, so only the mean of many is a prediction. A state's shares are as our DFT code divides it among the atoms, and another division would give other shares.", "caution": "Some of these results are doubtful; see the notes after them.", "zero_of_the_shifts": "The blank only adds HfO₂ to HfO₂, which should shift nothing, yet its vacuum step lies 0.41 ± 0.05 V from that of the stack with no layer, for an unknown cause. So the zero of these shifts is unsure by about that much, and those from the blank were mostly more negative than the measured ones.", "threshold_shift_of_all_cells_V": {"mean": -0.833, "standard_error": 0.078, "cells": 128, "mean_from_the_stack_with_no_layer": -0.423}, "r2SCAN": {"vacuum_step_hafnia_less_silica_eV": -0.19, "slab_gap_eV": 3.912, "highest_filled_state_shares": {"Si": 0.0, "O": 0.96, "Hf": 0.04, "Pm": 0.0}, "lowest_empty_state_shares": {"Si": 0.06, "O": 0.59, "Hf": 0.01, "Pm": 0.35}, "threshold_shift_V": -2.038, "largest_force_left_eV_per_angstrom": 0.498, "dopants": {"Pm": {"effective_coordination_number": 5.06, "oxygen_bond_angstrom": 2.347, "share_of_its_oxygens_on_Si": 0.58, "share_of_its_oxygens_on_Hf": 0.34}}, "Si_O_Si_bridges": 38, "oxygens_on_one_Si": 20, "O_O_bonds": 0}, "structure_from_the_learned_potentials": {"cell_angstrom": [10.5, 10.5, 31.0], "elements": "Si O O O O O O Si O Si O O Si O Si Si O O O O O O O Si O Si Si Si O Si O O Si O Si O O O Si Si O O O O O O Si Si O O O O O O Si Si O O O O O Si Si O O O O Si O Si O Si O Hf Hf O Hf Hf Hf O O Hf Hf O O Hf Hf O Hf O O O O O O O Hf O Hf Hf O O O Hf O O O O O O Hf O O Hf O O O Hf O O O Hf O O O Hf O Hf O O O O O O O Hf Hf O Hf Hf O O O O Pm O O O Pm Pm O Pm Pm O O O O Pm O Pm O O O Pm O Pm Pm Pm O Pm O O O O", "tags": "000101010101000101100110101010011100000101101001111000110010110010111110122221212221221211212122211112212211221111111222222112211121212112212111111111111111111111111111111111", "positions_angstrom": [[4.192, 7.309, 6.333], [10.113, 2.678, 7.009], [5.676, 0.878, 5.211], [3.814, 6.683, 15.069], [7.445, 2.252, 6.716], [4.421, 10.368, 12.332], [2.158, 2.069, 6.487], [3.852, 9.086, 11.538], [2.629, 6.923, 6.105], [1.683, 0.555, 11.308], [1.363, 6.406, 8.433], [3.572, 7.923, 12.68], [7.486, 5.762, 8.667], [6.693, 7.176, 8.554], [5.198, 10.013, 6.03], [9.435, 1.524, 10.337], [8.448, 8.192, 6.466], [7.781, 5.136, 10.148], [6.434, 0.24, 10.452], [10.499, 6.681, 6.066], [5.989, 3.708, 5.343], [4.015, 3.354, 9.691], [0.685, 7.326, 10.856], [3.377, 1.341, 7.283], [1.187, 0.274, 12.789], [1.363, 6.176, 6.806], [7.713, 9.79, 10.389], [5.959, 2.256, 6.093], [4.781, 2.334, 13.731], [1.162, 3.162, 7.169], [6.44, 9.789, 7.051], [7.919, 8.269, 18.33], [1.103, 6.049, 10.014], [0.529, 1.133, 10.257], [8.837, 1.728, 7.314], [5.156, 6.067, 5.973], [8.263, 9.516, 8.869], [6.666, 4.734, 7.713], [5.213, 7.354, 9.171], [5.48, 6.531, 15.46], [4.788, 8.552, 5.427], [9.047, 2.898, 11.107], [4.93, 5.851, 9.672], [4.737, 2.256, 7.193], [8.902, 0.218, 11.149], [1.644, 3.34, 8.724], [6.424, 5.077, 6.119], [1.026, 3.287, 15.772], [1.809, 1.868, 16.023], [2.465, 9.686, 10.824], [4.06, 4.152, 16.039], [8.926, 6.031, 7.984], [8.643, 1.626, 8.921], [3.774, 10.405, 6.699], [4.026, 4.82, 10.475], [9.363, 8.457, 17.442], [4.245, 7.67, 7.93], [7.83, 5.786, 5.618], [4.834, 8.345, 10.419], [1.404, 4.589, 6.482], [8.891, 5.156, 12.499], [9.087, 4.55, 11.036], [8.938, 6.659, 6.473], [8.978, 0.225, 6.701], [7.846, 8.452, 11.288], [2.813, 1.052, 8.78], [10.448, 4.906, 10.237], [2.656, 2.45, 9.611], [2.657, 1.914, 11.181], [2.907, 7.806, 14.221], [9.305, 6.95, 16.703], [8.029, 9.513, 7.259], [0.291, 8.531, 18.236], [9.5, 1.426, 25.363], [4.252, 9.26, 24.262], [0.753, 7.821, 25.786], [6.001, 1.425, 25.363], [0.723, 2.956, 20.332], [9.5, 6.676, 25.361], [4.288, 1.542, 21.967], [2.502, 8.143, 23.969], [7.75, 9.263, 24.265], [2.501, 6.673, 25.359], [4.247, 4.302, 22.081], [0.748, 5.38, 25.728], [0.751, 4.009, 24.26], [9.496, 5.639, 21.639], [7.746, 5.382, 25.735], [2.492, 0.393, 21.713], [2.388, 9.671, 20.068], [7.752, 2.575, 25.789], [1.337, 4.649, 16.671], [6.001, 2.895, 23.973], [4.208, 9.508, 22.018], [7.752, 7.824, 25.789], [4.25, 7.821, 25.787], [7.749, 4.012, 24.263], [2.453, 4.362, 20.067], [7.735, 8.31, 20.496], [5.992, 0.428, 21.662], [7.711, 9.542, 22.153], [2.501, 2.893, 23.968], [4.249, 2.572, 25.787], [4.249, 8.318, 20.251], [7.746, 0.133, 25.737], [9.489, 0.174, 23.778], [5.729, 6.24, 17.037], [6.062, 7.065, 19.984], [0.753, 2.571, 25.787], [2.496, 0.169, 23.777], [2.462, 5.72, 21.6], [7.729, 6.809, 21.928], [4.226, 6.809, 21.752], [4.317, 2.998, 20.474], [6.053, 9.598, 20.118], [9.332, 6.933, 20.003], [0.704, 1.554, 21.803], [0.751, 9.259, 24.261], [9.5, 8.147, 23.974], [5.996, 0.172, 23.777], [0.748, 0.13, 25.73], [4.251, 4.01, 24.26], [2.498, 5.418, 23.776], [7.725, 1.554, 21.905], [6.041, 4.407, 20.097], [6.001, 6.673, 25.362], [5.995, 5.422, 23.775], [5.977, 5.724, 21.648], [2.609, 1.81, 20.22], [2.509, 7.06, 19.893], [4.251, 0.13, 25.733], [0.87, 2.241, 18.439], [6.002, 8.146, 23.974], [5.984, 1.824, 20.087], [9.488, 5.422, 23.776], [7.691, 2.992, 20.397], [9.467, 0.431, 21.686], [9.5, 2.897, 23.974], [2.501, 1.424, 25.36], [0.715, 8.313, 20.252], [4.25, 5.379, 25.732], [9.043, 9.858, 16.686], [7.758, 4.262, 22.073], [0.723, 6.825, 21.72], [9.43, 1.587, 17.573], [4.094, 2.982, 18.39], [9.02, 7.501, 13.768], [9.458, 4.317, 20.05], [7.114, 6.833, 12.814], [10.194, 5.773, 14.791], [0.729, 4.296, 22.07], [10.294, 8.654, 12.389], [7.913, 5.736, 18.305], [2.968, 9.162, 15.036], [2.504, 5.36, 10.629], [9.895, 3.169, 15.882], [9.361, 1.773, 20.026], [5.642, 2.839, 16.724], [0.775, 9.518, 22.094], [3.618, 4.457, 13.878], [1.426, 7.192, 13.997], [1.386, 3.819, 14.253], [4.792, 4.448, 11.823], [5.397, 1.89, 11.605], [4.166, 8.802, 18.267], [2.788, 0.789, 18.096], [3.184, 0.785, 14.416], [5.947, 9.18, 17.127], [6.114, 7.954, 15.026], [3.134, 5.252, 17.877], [6.025, 5.405, 14.434], [7.679, 3.205, 18.17], [4.722, 0.74, 16.555], [9.453, 9.535, 20.264]]}, "structure_after_r2SCAN": {"cell_angstrom": [10.5, 10.5, 31.0], "elements": "Si O O O O O O Si O Si O O Si O Si Si O O O O O O O Si O Si Si Si O Si O O Si O Si O O O Si Si O O O O O O Si Si O O O O O O Si Si O O O O O Si Si O O O O Si O Si O Si O Hf Hf O Hf Hf Hf O O Hf Hf O O Hf Hf O Hf O O O O O O O Hf O Hf Hf O O O Hf O O O O O O Hf O O Hf O O O Hf O O O Hf O O O Hf O Hf O O O O O O O Hf Hf O Hf Hf O O O O Pm O O O Pm Pm O Pm Pm O O O O Pm O Pm O O O Pm O Pm Pm Pm O Pm O O O O", "tags": "000101010101000101100110101010011100000101101001111000110010110010111110122221212221221211212122211112212211221111111222222112211121212112212111111111111111111111111111111111", "positions_angstrom": [[4.192, 7.309, 6.333], [10.113, 2.678, 7.009], [5.676, 0.878, 5.211], [3.632, 6.349, 14.509], [7.445, 2.252, 6.716], [4.269, 10.327, 12.247], [2.158, 2.069, 6.487], [3.753, 9.077, 11.363], [2.629, 6.923, 6.105], [1.652, 0.518, 11.206], [1.363, 6.406, 8.433], [3.362, 7.864, 12.363], [7.486, 5.762, 8.667], [6.693, 7.176, 8.554], [5.198, 10.013, 6.03], [9.419, 1.541, 10.341], [8.448, 8.192, 6.466], [7.765, 5.126, 10.138], [6.463, 0.374, 10.512], [10.499, 6.681, 6.066], [5.989, 3.708, 5.343], [4.006, 3.376, 9.627], [0.584, 7.35, 10.776], [3.377, 1.341, 7.283], [1.162, 0.124, 12.668], [1.363, 6.176, 6.806], [7.678, 9.841, 10.382], [5.959, 2.256, 6.093], [4.537, 2.107, 13.859], [1.162, 3.162, 7.169], [6.44, 9.789, 7.051], [7.213, 8.081, 17.78], [1.056, 6.055, 10.006], [0.512, 1.176, 10.213], [8.837, 1.728, 7.314], [5.156, 6.067, 5.973], [8.263, 9.516, 8.869], [6.666, 4.734, 7.713], [5.213, 7.354, 9.171], [5.281, 6.272, 14.996], [4.788, 8.552, 5.427], [9.028, 2.9, 11.118], [4.926, 5.896, 9.816], [4.737, 2.256, 7.193], [8.938, 0.194, 11.124], [1.644, 3.34, 8.724], [6.424, 5.077, 6.119], [0.64, 3.162, 15.329], [1.631, 1.852, 15.511], [2.427, 9.708, 10.602], [3.89, 4.197, 15.892], [8.926, 6.031, 7.984], [8.643, 1.626, 8.921], [3.774, 10.405, 6.699], [3.966, 4.799, 10.495], [8.678, 8.286, 16.952], [4.245, 7.67, 7.93], [7.83, 5.786, 5.618], [4.86, 8.45, 10.317], [1.404, 4.589, 6.482], [8.839, 5.178, 12.481], [9.064, 4.546, 11.036], [8.938, 6.659, 6.473], [8.978, 0.225, 6.701], [7.77, 8.477, 11.233], [2.813, 1.052, 8.78], [10.418, 4.895, 10.226], [2.666, 2.458, 9.596], [2.645, 1.892, 11.162], [2.759, 7.59, 13.881], [8.717, 6.735, 16.262], [8.029, 9.513, 7.259], [-0.409, 8.323, 17.769], [8.711, 1.127, 24.817], [3.463, 8.96, 23.716], [-0.036, 7.521, 25.24], [5.212, 1.125, 24.818], [-0.062, 2.676, 19.812], [8.711, 6.376, 24.816], [3.54, 1.235, 21.435], [1.713, 7.844, 23.424], [6.961, 8.963, 23.719], [1.713, 6.373, 24.813], [3.466, 4.012, 21.577], [-0.041, 5.081, 25.183], [-0.038, 3.71, 23.714], [8.712, 5.356, 21.104], [6.957, 5.083, 25.189], [1.734, 0.07, 21.171], [1.75, 9.388, 19.462], [6.963, 2.275, 25.243], [0.917, 4.516, 16.281], [5.212, 2.596, 23.428], [3.447, 9.207, 21.503], [6.963, 7.525, 25.244], [3.462, 7.522, 25.242], [6.961, 3.713, 23.717], [1.713, 4.1, 19.552], [6.968, 7.999, 19.953], [5.196, 0.094, 21.072], [6.854, 9.25, 21.578], [1.712, 2.593, 23.422], [3.46, 2.272, 25.242], [3.456, 7.927, 19.735], [6.957, -0.166, 25.192], [8.7, -0.126, 23.232], [5.476, 6.178, 16.587], [5.377, 6.721, 19.497], [-0.035, 2.272, 25.241], [1.708, -0.131, 23.231], [1.647, 5.415, 21.099], [6.993, 6.526, 21.431], [3.466, 6.483, 21.19], [3.535, 2.714, 20.005], [5.176, 9.261, 19.446], [8.551, 6.638, 19.446], [-0.103, 1.253, 21.266], [-0.037, 8.96, 23.715], [8.711, 7.848, 23.428], [5.207, -0.127, 23.232], [-0.041, -0.169, 25.184], [3.462, 3.711, 23.715], [1.709, 5.119, 23.23], [6.927, 1.262, 21.325], [5.22, 4.075, 19.552], [5.212, 6.373, 24.816], [5.206, 5.122, 23.23], [5.246, 5.406, 21.111], [1.799, 1.558, 19.77], [1.656, 6.755, 19.467], [3.463, -0.17, 25.187], [0.132, 1.971, 17.881], [5.213, 7.846, 23.428], [5.208, 1.517, 19.487], [8.7, 5.123, 23.231], [6.921, 2.696, 19.835], [8.67, 0.161, 21.135], [8.712, 2.598, 23.428], [1.712, 1.124, 24.815], [-0.029, 8.029, 19.746], [3.462, 5.08, 25.186], [8.466, 9.732, 16.239], [6.962, 3.962, 21.508], [-0.106, 6.535, 21.238], [8.712, 1.434, 16.979], [3.238, 2.687, 17.952], [8.937, 7.583, 13.643], [8.686, 4.032, 19.505], [7.093, 6.881, 12.757], [10.038, 5.77, 14.484], [-0.048, 3.99, 21.523], [10.172, 8.668, 12.253], [7.371, 5.527, 17.729], [2.981, 8.815, 14.854], [2.453, 5.364, 10.606], [9.554, 2.865, 15.397], [8.592, 1.479, 19.44], [4.969, 2.417, 16.598], [0.072, 9.224, 21.528], [3.306, 4.103, 13.804], [1.215, 7.164, 13.729], [1.031, 3.842, 13.867], [4.569, 4.254, 11.858], [5.224, 1.834, 11.708], [3.415, 7.63, 17.731], [2.005, 0.726, 17.664], [3.022, 0.445, 14.284], [5.087, 8.698, 16.788], [5.82, 7.755, 14.557], [2.644, 5.156, 17.56], [5.994, 5.204, 14.057], [7.003, 2.952, 17.588], [4.042, 0.317, 16.397], [8.686, 9.216, 19.798]]}, "notes_on_the_results": {"known_limit": "Where our DFT code holds a lanthanide's 4f shell in the core, it uses pslibrary's PAW files with an added f projector. That projector was set by agreement with VASP, so a repeat in VASP isn't wholly independent. "}, "run_times": ["melt and quench of 2 cells with the learned potential PET-MAD, 64 runs (174 atoms): 4,081 to 6,000 s each on 4 vCPUs (AMD EPYC).", "r²SCAN relaxation in our DFT code, 128 runs (174 atoms): 169 to 997 s each on 16 vCPUs (AMD EPYC, Intel Xeon).", "HSE06 single point in our DFT code, 4 runs (174 atoms): 548 to 1,548 s each on 16 vCPUs (AMD EPYC, Intel Xeon)."]}